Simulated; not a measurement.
{"formula": "LaNiSi", "space_group": "P2_13", "property": "Bader charges", "method": {"name": "r²SCAN, with Bader's analysis of the density", "program": "our DFT code", "known_error": "In our tests on over 100 crystals, our DFT code's and VASP's mean charges of an element differed by 0.01 e in the median, and by about 0.3 e at most, in perchlorates, where our DFT code's match a calculation with all the electrons."}, "notes": ["A Bader charge is not an oxidation state: in a salt it's usually smaller, and in an alloy it also counts how the atoms share the space.", "Our own script averages the atoms' charges, and gives any maximum of the density on a bond between two like atoms of a non-metal or metalloid to those atoms.", "Electrons between the atoms, as in an electride, count as an atom's unless the density has a maximum there."], "values": {"mean_charges_e": {"La": 1.43, "Ni": -1.01, "Si": -0.41}, "mean_basin_volumes_Å3": {"La": 22.6, "Ni": 18.1, "Si": 19.6}}, "structure": {"cell": {"a": 6.226}, "sites": [["La", "4a", 0.1175, 0.1175, 0.1175], ["Ni", "4a", 0.8386, 0.8386, 0.8386], ["Si", "4a", 0.4098, 0.4098, 0.4098]], "relaxed_in": "r²SCAN", "starting_structure": "a calculated one from the Alexandria database"}, "ground_state": {"method": "r²SCAN", "program": "our DFT code", "energy_above_hull_meV_per_atom": 0, "magnetic_order": "none"}, "run_times": {"this_property": ["Our DFT code, r²SCAN single point with Bader charges (12 atoms, 432 k-points): 55 s on 4 vCPUs (Intel Xeon)."]}}